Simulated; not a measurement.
{"step": "N2H4* → NH2NH* + H*", "covered_by": "Cl*, 6 in the cell, or 5.6 a nm²", "face": "Rh(211)", "about": "Part of a network of reactions for the thermal atomic layer deposition of Rh on itself. The slab was cut from the crystal at rev-vdW-DF2's lattice (a = 3.811 Å), and is 8.4 Å thick, with its lowest 50% of atoms held. It has (111) terraces three atoms wide, between (100) steps. In rev-vdW-DF2's tests of this slab with Cl, CO and an adatom, a finer k-mesh than the energies' moved an energy of adsorption by up to 0.02 eV (1.3%), a wider cell (where the site was the same) by 0.006 eV (0.4%), and more held layers by 0.03 eV (1.7%), where the percentages are of those energies' mean size. The clean slab has no moment in rev-vdW-DF2, but r²SCAN+rVV10 has a magnetic state that is 2 meV an atom lower, which isn't used.", "method": "Plane-wave PAW DFT in our DFT code. rev-vdW-DF2 made the structures and vibrations, from starts that learned potentials proposed, and r²SCAN+rVV10, optB88-vdW and RPBE are single points on those structures. optB88-vdW is close kin to rev-vdW-DF2, so their agreement shows little. RPBE has no dispersion, so it binds large fragments too weakly, to the slab and to each other. A star marks what is adsorbed. Energies are electronic, with no zero-point energy unless they say so. PET-MAD ran with D3 dispersion. The slab is Rh72, with its lowest 36 atoms held, in a cell of 1.07 nm² by 25 Å, with a dipole correction. Its k-mesh is 2×2 shifted for structures and 3×3 for energies, which are extrapolated from a Gaussian smearing of 0.2 eV. Each energy had a search for lower electronic states. rev-vdW-DF2's also tested for a magnet, and the other methods have spin only where it found one. In a bond or a structure the slab's atoms are marked (s) and the layer's (l), and z is from the slab's highest atom under the layer alone. Atoms count as bonded within 1.22 times the sum of their covalent radii plus 0.1 Å, and hollows of different stacking aren't told apart. Wavenumbers are with the slab held still, so by the reduced mass the stretch of a bond to one of its atoms is too low, by up to about half where that atom is much the lighter. The layer is held still too, so the stretch of a heavy atom's bond to one of its light atoms can be several times too low. The layer's copies are spectators, and whatever the equation names is added to them. Every structure has that same count, which stay whole on the slab but are arranged anew, and its energy is taken against the layer alone, as its own search arranged it, which needn't be the lowest way. What is added can squeeze the spectators into the rest of a small cell, which can cost more than on a wide face at this coverage. Only a metal atom that is added, bare or in a complex, may bond to spectators, and not if one of its ligands is their like. Any other bond to one counts as another species, and so as another step. Whether such a layer would form, or last at a process's temperature, isn't tested here. Each reactant and product is at its lowest found, in a cell of its own with the whole layer.", "the_layer_alone_in_rev-vdW-DF2": {"copies_by_their_bonds": {"Cl to 3 Rh": 3, "Cl to 2 Rh": 3}}, "search": "The learned potential PET-MAD began 18 scans and 40 guesses with the bonds half made, tried tops in 64 further arrangements of the spectators, and refined the lowest. DFT tried 3 of its lowest paths, and a lower one may exist. Moves between sites, of the spectators too, are taken to be faster than the step.", "known_errors": ["Against 15 barriers of small molecules on Ru, Rh, Ir and NiAl, derived from measurements (three are those of functionals that match molecular beams, one of them RPBE), the mean absolute error was 0.41 eV (46% of the mean size) in rev-vdW-DF2, 0.50 (55%) in r²SCAN+rVV10, 0.35 (39%) in optB88-vdW and 0.16 (18%) in RPBE. On average rev-vdW-DF2 put the 7 from the gas 0.56 eV (77%) too low, the 5 splittings on the surface 0.29 eV (31%) too low and the 3 recombinations 0.28 eV (22%) too high. In rev-vdW-DF2, 29 differences between them of over 0.2 eV (0.87 on average) were 58% off, and 86% had the right sign. So rev-vdW-DF2 missed our pass mark (0.2 eV and 25%, with differences under 50% off and 85% right in sign). RPBE met it. Trends between faces are barely tested. No measured case had a halogen, a precursor or a large ligand, or was on Mo or a silicide.", "That check is of clean faces. Among spectators only two values were checked, water's binding among O on Ru and CO's barrier to burning among O on Rh (with 0.44 of a layer, against the measured 0.5), and the mean absolute error was 0.18 eV (20% of the mean size) in rev-vdW-DF2, 0.33 (37%) in r²SCAN+rVV10, 0.18 (21%) in optB88-vdW and 0.27 (30%) in RPBE. These are too few for a pass.", "A lower arrangement may exist. A fragment that is no step's reactant has seldom had such a start.", "Of 161 random states and tops on covered faces, a search twice as long from another seed found one lower by over 0.1 eV for 29 (18%), by 1.12 eV at most, and only a higher one for 25. It found one for 1 of the 2 that had none.", "In 14 random cases with no spin in the narrower cells, VASP's r²SCAN+rVV10 gave the saddles' heights over their two ends within 0.008 eV of this program's on average (1.0% of their mean size), and 0.04 eV at worst."], "outcome": "The top is a saddle that was converged on DFT's forces, with a negative curvature along its mode. DFT relaxations from its two sides gave the structures before and after it. Those could stop at 0.05 eV/Å, so either may be a shelf and no true minimum.", "top_above_the_reactants_eV": {"covered": {"rev-vdW-DF2": 1.06, "r²SCAN+rVV10": 1.04, "optB88-vdW": 1.17, "RPBE": 1.4, "range": "0.36 eV, 31% of their mean size (0.13 eV without RPBE)"}, "clean": {"rev-vdW-DF2": 0.73, "r²SCAN+rVV10": 0.77, "optB88-vdW": 0.77, "RPBE": 0.85}}, "top_above_the_free_molecule_eV": {"covered": {"rev-vdW-DF2": -0.79, "r²SCAN+rVV10": -0.98, "optB88-vdW": -0.76, "RPBE": 0.39, "range": "1.37 eV, 188% of their mean size (0.22 eV without RPBE)", "signs": "differ, but only by RPBE's"}, "clean": {"rev-vdW-DF2": -1.06, "r²SCAN+rVV10": -1.2, "optB88-vdW": -0.98, "RPBE": -0.08}}, "top_above_the_products_eV": {"covered": {"rev-vdW-DF2": 0.84, "r²SCAN+rVV10": 0.92, "optB88-vdW": 0.86, "RPBE": 0.89, "range": "0.08 eV, 9% of their mean size (0.08 eV without RPBE)"}, "clean": {"rev-vdW-DF2": 1.1, "r²SCAN+rVV10": 1.23, "optB88-vdW": 1.11, "RPBE": 1.07}}, "reaction_energy_eV": {"covered": {"rev-vdW-DF2": 0.22, "r²SCAN+rVV10": 0.12, "optB88-vdW": 0.31, "RPBE": 0.51, "range": "0.39 eV, 134% of their mean size (0.19 eV without RPBE)", "signs": "agree"}, "clean": {"rev-vdW-DF2": -0.37, "r²SCAN+rVV10": -0.46, "optB88-vdW": -0.33, "RPBE": -0.22}}, "rise_of_the_top_from_the_clean_face_eV": {"rev-vdW-DF2": 0.26, "r²SCAN+rVV10": 0.22, "optB88-vdW": 0.23, "RPBE": 0.47, "range": "0.25 eV, 85% of their mean size (0.04 eV without RPBE)", "signs": "agree"}, "rates": {"about": "By transition-state theory, at kT/h over the highest in free energy of the top and the two sides, with no tunnelling, diffusion or count of equivalent paths. Where two fragments meet, a constant is per site, and is to be multiplied by both coverages. The adsorbate's atoms vibrate harmonically on a rigid slab, with imaginary modes and those under 50 cm⁻¹ raised to that, which understates the entropy of what is loosely bound. They leave out the layer's own vibrations and the entropy of its arrangements.", "°C": [200, 300, 400], "forward": {"rev-vdW-DF2_zero_point_change_to_the_top_eV": -0.25, "rev-vdW-DF2_prefactor_over_the_top_at_300_°C_per_s": "7.6e+12", "log10_rate_constant_per_s": {"rev-vdW-DF2": [4.2, 5.8, 6.9], "r²SCAN+rVV10": [4.4, 5.9, 7.1], "optB88-vdW": [3.1, 4.9, 6.1], "RPBE": [0.6, 2.8, 4.4], "range": [3.8, 3.1, 2.7], "range_without_RPBE": [1.3, 1.0, 1.0]}}, "backward": {"rev-vdW-DF2_zero_point_change_to_the_top_eV": -0.08, "rev-vdW-DF2_prefactor_over_the_top_at_300_°C_per_s": "1.0e+13", "log10_rate_constant_per_s": {"rev-vdW-DF2": [4.9, 6.3, 7.4], "r²SCAN+rVV10": [4.0, 5.6, 6.8], "optB88-vdW": [4.7, 6.2, 7.2], "RPBE": [4.4, 6.0, 7.1], "range": [0.9, 0.7, 0.6], "range_without_RPBE": [0.9, 0.7, 0.6]}}, "from_the_gas": {"about": "Of an ideal gas that is trapped at every collision, and then either leaves or takes this step, on 15 sites a nm². It assumes a free way to where the path begins, which may be a ready hole in the layer, so the real chance may be orders of magnitude lower.", "collisions_per_site_and_s_at_10_Pa": [14000.0, 13000.0, 12000.0], "log10_chance_per_collision_if_the_way_in_is_free": {"rev-vdW-DF2": [0.0, 0.0, 0.0], "r²SCAN+rVV10": [0.0, 0.0, 0.0], "optB88-vdW": [0.0, 0.0, 0.0], "RPBE": [-7.6, -7.0, -6.6], "range": [7.6, 7.0, 6.6], "range_without_RPBE": [0.0, 0.0, 0.0]}}}, "in_rev-vdW-DF2": {"apart": {"N2H4*": "N to 1 Rh (×2)", "H*": "H to 2 Rh", "NH2NH*": "N to 2 Rh; N to 1 Rh"}, "along_the_path": {"before": {"eV_against_the_top_on_the_structures_mesh": -1.03, "parting_N1–H2_Å": 1.03, "bonded": "N to 1 Rh (×2)"}, "top": {"eV_against_the_top_on_the_structures_mesh": 0.0, "parting_N1–H2_Å": 1.66, "bonded": "N to 1 Rh (×2); H to 1 Rh"}, "after": {"eV_against_the_top_on_the_structures_mesh": -0.37, "parting_N1–H2_Å": 3.03, "bonded": "N to 1 Rh (×2); H to 2 Rh"}}, "at_the_top": {"bonds_to_the_slab_Å": {"N1–Rh(s)": [2.04], "H2–Rh(s)": [1.73], "N4–Rh(s)": [2.12]}, "own_bonds_Å": {"N1–H3": 1.03, "N1–N4": 1.44, "N4–H5": 1.03, "N4–H6": 1.04}, "bader_charge_e": 0.06, "bader_charges_e": {"N1": -0.59, "H2": 0.12, "H3": 0.38, "N4": -0.67, "H5": 0.4, "H6": 0.43}, "work_function_eV": {"the_layer_alone": 5.68, "with_it": 5.3}, "wavenumbers_cm-1": "644i 202 224 382 440 489 555 650 709 872 912 1100 1190 1309 1536 3095 3276 3326", "to_the_nearest_spectators_Å": ["H6–Cl(l) 2.16", "H5–Cl(l) 2.97", "H3–Cl(l) 3.22"], "structure_Å": "N1 0.00 0.00 0.98; H2 -0.91 -1.28 0.45; H3 -0.25 0.58 1.80; N4 1.29 -0.61 1.18; H5 1.84 -0.10 1.89; H6 1.15 -1.60 1.47; Rh(s) 0.14 1.08 -0.74; Rh(s) -1.51 -2.87 0.10; Rh(s) 2.22 -0.54 -0.72; Cl(l) 0.05 -3.41 1.86; Cl(l) 1.77 2.87 1.93; Cl(l) -1.93 3.30 1.53"}}, "doubts": ["The barrier to getting through the layer from the gas has no estimate here, and may be what limits this step."], "run_times": ["a search for a fragment's layers with the learned potential PET-MAD (90 atoms): 3,252 s on 16 vCPUs (AMD EPYC).", "anneals by molecular dynamics, and relaxations with a learned potential, and not DFT (78 atoms): 102 s on one shared H100.", "relaxations with a learned potential, and not DFT (78 atoms): 1 s on one shared H100.", "rev-vdW-DF2 relaxation of a slab in our DFT code, 5 runs (78 atoms): 85 to 139 s each on 16 vCPUs (AMD EPYC, Intel Xeon).", "rev-vdW-DF2 single point on a slab in our DFT code, with a search for lower electronic states, 3 runs (78 to 84 atoms): 26 to 362 s each on 16 vCPUs (AMD EPYC).", "a search for a fragment's poses with the learned potential PET-MAD (78 atoms): 161 s on 16 vCPUs (AMD EPYC).", "a search for a step's saddles with the learned potential PET-MAD, 2 runs (78 to 84 atoms): 610 to 673 s each on 16 vCPUs (AMD EPYC).", "a search for a fragment's poses among spectators with the learned potential PET-MAD (84 atoms): 508 s on 16 vCPUs (Intel Xeon).", "rev-vdW-DF2 search for a saddle and its ends in our DFT code, with the learned potential PET-MAD choosing the steps (84 atoms): 869 s on 16 vCPUs (AMD EPYC).", "r²SCAN+rVV10 single point on a slab in our DFT code, with a search for lower electronic states, 2 runs (78 to 84 atoms): 154 to 249 s each on 16 vCPUs (AMD EPYC).", "optB88-vdW single point on a slab in our DFT code, with a search for lower electronic states, 2 runs (78 to 84 atoms): 74 to 189 s each on 16 vCPUs (AMD EPYC, Intel Xeon).", "RPBE single point on a slab in our DFT code, with a search for lower electronic states, 2 runs (78 to 84 atoms): 56 to 60 s each on 16 vCPUs (AMD EPYC).", "rev-vdW-DF2 force constants of an adsorbate by finite differences in our DFT code (84 atoms): 1,352 s on 16 vCPUs (Intel Xeon)."]}